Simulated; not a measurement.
{"formula": "Ba5Pd2In", "space_group": "I4/mcm", "property": "electric field gradients and quadrupole couplings", "method": {"name": "r²SCAN", "program": "our DFT code", "known_error": "These runs use our DFT code's usual PAW data, as the ground state did."}, "notes": ["The gradients are for atoms at rest. Vzz is the tensor's principal value of largest size. A coupling is the size of eQVzz/h, for the isotope's tabulated quadrupole moment Q (Stone, IAEA, INDC(NDS)-0833, 2021). A site's number counts its element's sites in the structure's order.", "Spin–orbit coupling is left out, which can move the gradients at and beside In. In our tests it moved some heavy elements' by next to nothing, and Bi's in Bi₂Se₃ by over half.", "The gradients are those of the magnetic state, whose order, uneven filling of the orbitals or slight distortion can give a site a gradient or an asymmetry that the structure's symmetry forbids. Where it makes a site's atoms differ, the largest is given. An NQR line leaves out the hyperfine field of that order, which would split it."], "caution": "Some of these results are doubtful; see the notes after them.", "structure": {"cell": {"a": 8.732, "c": 16.168}, "sites": [["Ba", "4c", 0, 0, 0], ["Ba", "16l", 0.1714, 0.6714, 0.1355], ["Pd", "8h", 0.3837, 0.8837, 0], ["In", "4a", 0, 0, 0.25]], "relaxed_in": "r²SCAN", "starting_structure": "a calculated one from the Alexandria database"}, "values": {"sites": {"Ba1": {"Vzz_1e21_V_per_m2": 0.25, "asymmetry": 0.0, "isotope": "137Ba", "quadrupole_coupling_size_MHz": 1.45, "highest_NQR_line_MHz": 0.724}, "Ba2": {"Vzz_1e21_V_per_m2": 3.14, "asymmetry": 0.35, "isotope": "137Ba", "quadrupole_coupling_size_MHz": 17.9, "highest_NQR_line_MHz": 9.15}, "Pd": {"Vzz_1e21_V_per_m2": -6.49, "asymmetry": 0.26, "isotope": "105Pd", "quadrupole_coupling_size_MHz": 104, "highest_NQR_line_MHz": 30.7}, "In": {"Vzz_1e21_V_per_m2": -3.08, "asymmetry": 0.0, "Vzz_axis": "along c", "isotope": "115In", "quadrupole_coupling_size_MHz": 57.6, "highest_NQR_line_MHz": 9.6}}}, "ground_state": {"method": "r²SCAN", "program": "our DFT code", "energy_above_hull_meV_per_atom": 0, "magnetic_order": "ferromagnetic", "kind_of_order_is_decided_in_this_method": false}, "notes_on_the_results": {"notes": ["By Löwdin's projections in our DFT code, In's p orbital along the axis of Vzz holds 0.84 electrons, and the two across it 0.80 each on average. These counts move charge from anions to cations, so they compare only between sites with like neighbours, and to about 0.03 electron. In our tests an imbalance of under 0.2 electron followed the gradient poorly.", "The gradient at Pd is what is left of large parts that cancel. In our repeats of gradients over 0.3 × 10²¹ V/m² that passed our other checks, our DFT code's and VASP's sizes differed by over a quarter at 3 of 36 sites of Pd.", "At Ba1, Ba2 and Pd, a coarser mesh of k-points may change the gradient by up to a quarter, or by 0.04 × 10²¹ V/m² where it is small.", "The remaining notes are on the crystal's structure and ground state.", "The magnetic order is undecided, since the lowest states are too close to rank with confidence. DFT often gives a metal weak moments that the real one lacks, so this one's may not be real."]}, "run_times": {"this_property": ["Our DFT code, r²SCAN single point with electric field gradients (16 atoms, 392 k-points, spin-polarised): 51 s on 16 vCPUs (AMD EPYC).", "Our DFT code, r²SCAN single point with electric field gradients on a coarser k-mesh as a check (16 atoms, 147 k-points, spin-polarised): 5.2 min on 4 vCPUs (Intel Xeon).", "Our DFT code, r²SCAN single point, 2 runs (16 atoms, 147 k-points, spin-polarised): 72 to 81 s each on 16 vCPUs (AMD EPYC).", "Together these used 75 vCPU-minutes."]}}